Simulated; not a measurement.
{"formula": "MgNi2O4", "space_group": "Pbcm", "property": "orbital make-up of the electronic states", "method": {"name": "r²SCAN+U (U = 2.4 eV on Ni), with Löwdin's projections of the states", "program": "our DFT code", "known_error": "In our tests on eleven compounds of Cr to Ni, VASP's U, which acts on other orbitals than our DFT code's, gave the d states 1 to 9 points more of the valence edge, in one made the lowest empty state another band's, and moved the d states' centre up by up to 0.4 eV and the anion's p down by up to 0.6 in the five where those were compared, while another choice of orbitals often changes a share by 10 to 60% of itself."}, "notes": ["Our DFT code projects the states on free atoms' orbitals, made orthogonal by Löwdin's method, and our own script averages over energy, so counts and shares are approximate.", "A shell's centre is the mean energy of the middle 80% of its filled states, over all its element's atoms, and its marks are the means around their 10% and 90% points. Its count includes its share of the bonds, so a formally empty shell has one too.", "What a shell has below the lowest energy that is counted, as in the 2s bands of N, O and F, is left out, so its count can be short.", "Energies are from the Fermi level, and states are counted down to −12 eV. A shell may have gaps between its marks, so its centre is a mean and needn't be a level. Weight in a distant band can pull a mark far out, and the centre too.", "The U lowers the filled states of the shell that it acts on and raises the empty ones, so these figures depend on its size.", "Densities of states are of both spins, and are converged to about 5%, except beside narrow peaks and in dips. Those at the Fermi level are averaged over about 0.1 eV, so beside a steep edge they take in its tail.", "The rest of the states lies in shells that aren't named, such as most elements' outer s, or in no orbital, as between the atoms. Most metals' empty p shells aren't projected on, so their neighbours' counts and shares take in part of that weight.", "The remaining notes are on the crystal's structure and ground state.", "r²SCAN+U can choose the wrong magnetic order, or give one to a crystal that really has none."], "caution": "The crystal's structure or ground state is in some doubt; see the notes after the results.", "values": {"filled_shells": {"Ni 3d": {"electrons_per_atom": 8.1, "centre_eV": -3.77, "lower_mark_eV": -6.2, "upper_mark_eV": -1.6}, "O 2p": {"electrons_per_atom": 5.1, "centre_eV": -3.46, "lower_mark_eV": -6.3, "upper_mark_eV": -1.1}}, "states_at_the_fermi_level_per_eV_per_atom": 0.014, "mean_states_per_eV_per_atom_in_ranges_from_the_fermi_level": {"−1.5 to 0 eV": 0.51, "−0.3 to 0 eV": 0.059, "0 to 0.3 eV": 0.033, "0 to 1.5 eV": 0.17}, "shares_at_the_fermi_level_percent": {"O 2p": 66, "Ni 3d": 30, "the rest": 4}, "states_at_the_fermi_level_per_eV_per_atom_of_its_element": {"Ni 3d": 0.015, "O 2p": 0.016}}, "structure": {"cell": {"a": 2.89, "b": 9.405, "c": 9.24}, "sites": [["Mg", "4d", 0.2175, 0.1451, 0.25], ["Ni", "8e", 0.2687, 0.6136, 0.5701], ["O", "4c", 0.1641, 0.25, 0], ["O", "4d", 0.2826, 0.795, 0.25], ["O", "8e", 0.2756, 0.527, 0.1132]], "relaxed_in": "r²SCAN+U (U = 2.4 eV on Ni)", "starting_structure": "a calculated one from the Materials Project"}, "ground_state": {"method": "r²SCAN+U", "program": "our DFT code", "energy_above_hull_meV_per_atom": 73, "magnetic_order": "ferromagnetic", "kind_of_order_is_decided_in_this_method": false}, "notes_on_the_results": {"notes": ["Within 1.5 eV of the Fermi level the density of states, per eV and atom and averaged over about 0.1 eV, is highest (1.04) at the lower end of that range. Within 1.5 eV of the Fermi level it is lowest (0.011) at +0.05 eV.", "The remaining notes are on the crystal's structure and ground state.", "Another structure of this formula, one from our own calculations in space group Imma, lies 70 meV per atom below the crystal.", "The magnetic order is undecided, since the lowest states are too close to rank with confidence.", "The electrons with a U may settle in several states, and this is the lowest that a search found in this cell.", "The crystal comes out as a metal with its U, which suits insulators: a U favours moments, and an order of charges or orbitals that would open a gap can be missed."]}, "run_times": {"this_property": ["Our DFT code, r²SCAN+U single point with density of states (28 atoms, 192 k-points, 1,127-point k-mesh for the density of states, spin-polarised): 3.9 min on 16 vCPUs (Intel Xeon)."]}}